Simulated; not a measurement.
{"material": "amorphous Y₉₀Hf₅Ta₅ oxide", "family": "amorphous high-κ oxides", "design": {"base": "Y", "second": "Ta", "second_percent": 5, "third": "Hf", "third_percent": 5, "fourth": null, "fourth_percent": 0, "nitrogen": 0}, "nominal_atomic_percent": {"Hf": 1.94, "O": 61.17, "Ta": 1.94, "Y": 34.95}, "method": "One cell of this glass, which learned potentials quenched from the melt and DFT then relaxed. One cell's values scatter about the glass's. Springs kept the hot anions from pairing. So fast a quench leaves more disorder than a real glass has, and the composition may really crystallise or unmix. VASP then calculated the cells in r²SCAN+rVV10 at one k-point, without spin. A cell counts as relaxed if no force is over 0.15 eV/Å. A learned potential proposes how the ions follow a strain or a field, and directions in which it slides are pinned. That can leave one cell's modulus a fifth too high. The moduli are Voigt's averages, an upper bound. Neighbours are counted within 1.32 times the cation's usual distance to its three nearest anions, and their means are over the cations. The mean bond length averages each kind of bond's median. The formation energy is from the elements' crystals and molecules, whose runs had their own cutoff and k-meshes, with no correction. The electrons' responses are plain r²SCAN's. The spectrum is of independent electrons on a finer mesh, with the empty bands raised by HSE06's shift. Tauc's line is fitted where α is 30,000 to 200,000 per cm, and no gap is given where it ends well below the cells' lowest transitions. The index is at 633 nm, from ε∞ in a finite field, with that spectrum's dispersion.", "check_against_measurements": {"summary": "Against measurements on dense films and bulk glasses of oxides and oxynitrides, this method's mean error, and its root-mean-square error in a change, were: density 1% low and 5% (45 cases); Young's modulus 18% low and 21% (29 cases); index 1% high and 3% (34 cases); dielectric constant κ 3% low and 37% (76 cases); Tauc gap 13% low and 23% (31 cases, and 1 with no value). Over amorphous materials of all sorts, they were 1% high and 2% for 50 bond lengths, and 1% high and 13% for 53 coordination numbers. No formation energy or thermal conductivity was compared.", "properties": {"density": {"bar": "met", "least_change_taken_as_resolved": "12%"}, "Young's modulus": {"bar": "missed, with an error in a change of 21% (23% among films), against a bar of 11% and 64% for predicting no change", "least_change_taken_as_resolved": "26%"}, "refractive index": {"bar": "missed, with an error in a change of 4.1% among films, against a bar of 3.5% and 19% for predicting no change", "least_change_taken_as_resolved": "7%"}, "dielectric constant κ": {"bar": "missed, with an error in a change of 37% (45% among films), against a bar of 15% and 90% for predicting no change", "least_change_taken_as_resolved": "57%"}, "Tauc gap": {"bar": "missed, with an error in a change of 23%, against a bar of 9% and 39% for predicting no change", "least_change_taken_as_resolved": "26%"}, "mean bond length": {"bar": "missed, with an error in a change of 2.7% among films, against a bar of 2% and 22% for predicting no change", "least_change_taken_as_resolved": "4%"}, "mean coordination number": {"bar": "missed, with an error in a change of 13% (15% among films), against a bar of 10% and 69% for predicting no change", "least_change_taken_as_resolved": "17%"}}}, "atoms_in_the_cell": {"Hf": 2, "O": 63, "Ta": 2, "Y": 36}, "density_g_per_cm3": 5.535, "youngs_modulus_gpa": 124.035, "mean_coordination": 6.125, "mean_bond_length_angstrom": 2.263, "formation_energy_ev_per_atom": -3.777, "bulk_modulus_gpa": 102.887, "shear_modulus_gpa": 47.74, "failures": [], "structure_from_the_learned_potential": {"cubic_cell_side_angstrom": 11.403, "positions_angstrom": {"Hf": [[5.627, 3.149, 11.046], [1.731, 4.723, 3.973]], "O": [[5.484, 3.155, 1.774], [4.618, 4.182, 6.203], [0.976, 0.443, 4.138], [1.649, 3.585, 8.298], [1.669, 3.851, 11.228], [8.125, 8.094, 7.87], [2.306, 6.546, 5.112], [3.486, 4.631, 2.83], [1.555, 9.051, 8.357], [10.706, 2.295, 6.435], [5.081, 7.082, 4.42], [9.491, 2.031, 3.481], [3.85, 10.773, 4.905], [10.444, 10.754, 2.445], [2.217, 0.97, 6.349], [6.783, 10.541, 7.889], [10.902, 8.262, 2.753], [0.034, 4.867, 5.123], [10.945, 7.04, 0.165], [8.16, 5.655, 9.253], [1.174, 0.57, 8.676], [2.648, 6.584, 11.315], [8.431, 6.969, 5.062], [10.895, 8.183, 5.197], [7.849, 9.346, 2.172], [5.339, 7.894, 10.298], [4.765, 10.354, 1.508], [10.638, 4.492, 9.882], [10.152, 10.667, 5.036], [4.479, 1.433, 0.084], [2.773, 6.506, 8.237], [1.678, 9.351, 11.192], [6.335, 7.034, 1.527], [7.258, 9.651, 4.861], [9.882, 1.647, 9.593], [4.978, 1.521, 4.311], [1.253, 1.068, 0.417], [7.561, 1.057, 1.818], [7.692, 0.939, 5.33], [7.32, 3.935, 4.17], [10.225, 10.142, 7.902], [10.834, 6.482, 7.621], [5.898, 6.467, 7.664], [10.011, 2.651, 0.809], [0.84, 5.91, 2.603], [4.375, 3.109, 9.327], [1.017, 3.339, 2.544], [4.136, 10.062, 9.198], [9.888, 10.422, 10.901], [3.056, 1.063, 2.54], [2.691, 2.932, 4.767], [7.049, 10.756, 10.665], [8.842, 4.041, 7.253], [4.862, 5.033, 11.056], [1.499, 9.563, 5.493], [4.164, 8.669, 6.656], [8.318, 8.057, 10.777], [9.45, 5.238, 2.252], [4.626, 0.801, 7.417], [7.446, 4.136, 0.018], [1.693, 9.688, 2.766], [7.008, 2.011, 10.002], [3.37, 7.896, 2.252]], "Ta": [[0.141, 9.736, 3.954], [2.825, 1.0, 4.496]], "Y": [[2.664, 10.844, 1.049], [10.023, 6.642, 9.627], [8.505, 11.263, 3.524], [3.367, 8.625, 4.282], [11.259, 1.492, 2.344], [4.292, 6.193, 1.527], [3.465, 2.679, 7.309], [11.143, 4.725, 0.904], [5.974, 11.298, 5.874], [9.643, 8.866, 1.027], [8.669, 0.886, 11.273], [6.823, 6.252, 10.822], [6.941, 7.76, 3.646], [0.04, 0.406, 6.593], [10.321, 6.359, 3.908], [6.262, 9.172, 0.559], [8.172, 3.446, 2.146], [11.204, 4.264, 7.246], [5.16, 3.685, 4.154], [2.824, 2.894, 1.349], [4.192, 6.291, 6.401], [5.767, 8.565, 8.184], [5.466, 0.43, 9.411], [9.067, 9.018, 6.117], [3.001, 10.491, 7.293], [0.335, 10.347, 9.657], [8.769, 2.725, 5.408], [7.854, 6.003, 7.062], [1.359, 7.733, 1.399], [1.082, 7.618, 6.747], [5.41, 0.929, 2.133], [2.936, 4.882, 9.765], [8.666, 3.501, 9.452], [8.461, 9.815, 9.22], [3.033, 8.168, 9.821], [0.537, 2.301, 10.006]]}}, "structure_relaxed_by_dft": {"cubic_cell_side_angstrom": 11.392, "positions_angstrom": {"Hf": [[5.618, 3.129, 11.038], [1.72, 4.721, 3.973]], "O": [[5.385, 3.149, 1.763], [4.614, 4.186, 6.21], [0.967, 0.431, 4.136], [1.655, 3.58, 8.288], [1.683, 3.835, 11.211], [8.113, 8.089, 7.875], [2.306, 6.547, 5.107], [3.472, 4.656, 2.838], [1.542, 9.037, 8.363], [10.691, 2.298, 6.441], [5.084, 7.061, 4.422], [9.509, 2.023, 3.471], [3.847, 10.759, 4.882], [10.431, 10.747, 2.434], [2.216, 0.969, 6.333], [6.777, 10.536, 7.879], [10.891, 8.26, 2.745], [0.028, 4.874, 5.132], [10.936, 7.035, 0.161], [8.158, 5.635, 9.249], [1.208, 0.562, 8.649], [2.631, 6.561, 11.301], [8.429, 6.972, 5.062], [10.893, 8.188, 5.181], [7.842, 9.351, 2.171], [5.316, 7.877, 10.312], [4.784, 10.34, 1.557], [10.639, 4.48, 9.84], [10.135, 10.669, 5.035], [4.482, 1.383, 0.084], [2.763, 6.5, 8.218], [1.677, 9.339, 11.188], [6.347, 7.016, 1.528], [7.256, 9.646, 4.863], [9.876, 1.617, 9.572], [4.927, 1.537, 4.322], [1.238, 1.033, 0.379], [7.547, 1.092, 1.815], [7.651, 0.966, 5.295], [7.305, 3.925, 4.138], [10.232, 10.116, 7.89], [10.783, 6.489, 7.603], [5.892, 6.467, 7.682], [10.016, 2.648, 0.787], [0.837, 5.915, 2.604], [4.375, 3.064, 9.328], [1.016, 3.349, 2.529], [4.124, 10.049, 9.216], [9.881, 10.401, 10.892], [3.026, 1.067, 2.525], [2.675, 2.952, 4.766], [7.037, 10.736, 10.66], [8.826, 4.033, 7.241], [4.851, 5.013, 11.038], [1.501, 9.565, 5.505], [4.172, 8.672, 6.663], [8.3, 8.051, 10.766], [9.466, 5.224, 2.246], [4.611, 0.787, 7.407], [7.428, 4.119, 0.029], [1.7, 9.682, 2.767], [7.011, 1.993, 10.005], [3.391, 7.911, 2.224]], "Ta": [[0.149, 9.737, 3.954], [2.834, 1.005, 4.49]], "Y": [[2.701, 10.838, 1.02], [10.007, 6.645, 9.621], [8.504, 11.263, 3.521], [3.364, 8.619, 4.268], [11.277, 1.472, 2.32], [4.295, 6.191, 1.516], [3.456, 2.669, 7.293], [11.163, 4.723, 0.899], [5.961, 11.271, 5.87], [9.637, 8.854, 1.029], [8.668, 0.874, 11.271], [6.81, 6.242, 10.808], [6.94, 7.758, 3.648], [0.037, 0.402, 6.587], [10.322, 6.365, 3.903], [6.26, 9.158, 0.57], [8.198, 3.44, 2.136], [11.18, 4.262, 7.259], [5.14, 3.709, 4.156], [2.847, 2.909, 1.355], [4.189, 6.295, 6.402], [5.76, 8.564, 8.195], [5.45, 0.433, 9.407], [9.067, 9.01, 6.116], [2.98, 10.484, 7.304], [0.344, 10.355, 9.671], [8.769, 2.732, 5.388], [7.853, 6.0, 7.063], [1.362, 7.733, 1.401], [1.068, 7.613, 6.743], [5.404, 0.929, 2.155], [2.942, 4.874, 9.746], [8.654, 3.483, 9.441], [8.462, 9.818, 9.206], [3.016, 8.156, 9.813], [0.544, 2.296, 9.986]]}}, "run_times": ["melt and quench on the learned potential PET-MAD-S 1.6 (with VASP's single points, to correct its pressure), 6 runs (98 to 103 atoms): 4,434 to 15,657 s each on 4 vCPUs (AMD EPYC).", "r²SCAN+rVV10 relaxation in VASP, 6 runs (98 to 103 atoms): 269 to 985 s each on 16 vCPUs (AMD EPYC, Intel Xeon).", "r²SCAN response to a field in VASP, 4 runs (98 to 103 atoms): 2,258 to 3,347 s each on 16 vCPUs (AMD EPYC).", "r²SCAN+rVV10 force constants in VASP, 4 runs (98 to 103 atoms): 551 to 1,050 s each on 16 vCPUs (AMD EPYC, Intel Xeon).", "r²SCAN+rVV10 elastic constants in VASP, 6 runs (98 to 103 atoms): 718 to 1,918 s each on 16 vCPUs (AMD EPYC).", "HSE06 levels in VASP, 4 runs (98 to 103 atoms): 278 to 460 s each on 16 vCPUs (AMD EPYC).", "r²SCAN optical spectrum in VASP, 4 runs (98 to 103 atoms): 836 to 1,218 s each on 16 vCPUs (AMD EPYC, Intel Xeon)."]}